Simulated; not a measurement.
{"formula": "SrCuSF", "space_group": "P4/nmm", "property": "Seebeck coefficient against doping and temperature", "of": {"carriers": "electrons"}, "method": {"name": "Boltzmann equation at a constant relaxation time, on HSE06's bands with spin–orbit coupling, as our own script fitted them to its levels and r²SCAN's", "program": "The DFT code and BoltzTraP2 26.3.1", "known_error": "In our only tests with gaps over 1 eV in r²SCAN, on three oxides and TiCoSb, whose gaps reach 2.2 eV, it fell short of all 14 measured coefficients, typically by a third. Our checks add no k-points between the lines that a note describes, so a value can occasionally be off by several times what they show, above all where many bands cross near an edge, as in a supercell."}, "notes": ["Each mass is that of one parabolic band with as many electrons and the same conductivity or Seebeck coefficient.", "The values without an axis are for grains of all orientations side by side.", "While one sign of carrier conducts, the coefficient depends on how the relaxation time changes with energy, and not on its length. The second set of values has scattering in proportion to the density of states, which in doped crystals missed measurements by more, nearly always falling short, and sometimes had the wrong sign.", "The highest power factor is sought among the dopings of 10¹⁷ to 10²¹ per cm³ that give the coefficient the carriers' own sign, and leave the Fermi level within 0.5 eV of the gap.", "Doping only moves the Fermi level in the static crystal's bands, which is crude at 10²¹ per cm³. Phonon drag and polarons are left out, and whether the crystal can be so doped or so heated isn't calculated.", "The remaining notes are on the crystal's structure and ground state.", "r²SCAN puts Cu's and Ag's filled d levels too high, so such a compound's gap is typically 0.6 to 1.1 eV too narrow, and can close."], "caution": "Some of these results are doubtful; see the notes after them.", "values": {"net_doping_per_cm3": [1e+18, 1e+19, 1e+20, 1e+21], "seebeck_coefficient_microvolt_per_K": {"300 K": [-358, -172, -51, null], "600 K": [-449, -256, -96, null], "900 K": [-504, -308, -134, null]}, "seebeck_coefficient_with_scattering_by_density_of_states_microvolt_per_K": {"300 K": [-313, -132, -26, null], "600 K": [-398, -206, -55, null], "900 K": [-448, -253, -81, null]}, "seebeck_coefficient_by_axis_microvolt_per_K": {"a": {"300 K": [-359, -173, -51, null], "600 K": [-450, -256, -97, null], "900 K": [-506, -310, -137, null]}, "c": {"300 K": [-358, -172, -50, null], "600 K": [-448, -254, -92, null], "900 K": [-499, -303, -124, null]}}, "conductivity_over_relaxation_time_1e18_per_ohm_m_s": {"300 K": [0.079, 0.78, 6.9, null], "600 K": [0.075, 0.74, 6.7, null], "900 K": [0.07, 0.69, 6.3, null]}, "conductivity_over_relaxation_time_by_axis_1e18_per_ohm_m_s": {"a": {"300 K": [0.087, 0.86, 7.7, null], "600 K": [0.083, 0.82, 7.4, null], "900 K": [0.078, 0.77, 7.1, null]}, "c": {"300 K": [0.062, 0.61, 5.3, null], "600 K": [0.058, 0.58, 5.1, null], "900 K": [0.054, 0.53, 4.7, null]}}, "fermi_level_above_the_conduction_band_bottom_eV": {"300 K": [-0.04, 0.03, 0.21, null], "600 K": [-0.14, -0.01, 0.19, null], "900 K": [-0.26, -0.08, 0.17, null]}, "conductivity_mass_in_electron_masses": {"300 K": [0.36, 0.36, 0.41, null], "600 K": [0.38, 0.38, 0.42, null], "900 K": [0.4, 0.41, 0.45, null]}, "seebeck_mass_in_electron_masses": {"300 K": [0.35, 0.35, 0.37, null], "600 K": [0.35, 0.36, 0.37, null], "900 K": [0.36, 0.36, 0.37, null]}, "highest_power_factor_over_relaxation_time_1e10_W_per_m_K2_s": {"300 K": 2.4, "600 K": 6.5, "900 K": 11}, "doping_at_that_power_factor_per_cm3": {"300 K": 2e+19, "600 K": 5e+19, "900 K": 9e+19}, "seebeck_coefficient_at_that_power_factor_microvolt_per_K": {"300 K": -133, "600 K": -136, "900 K": -144}, "gap_of_these_bands_eV": 2.86}, "structure": {"origin_choice": 2, "cell": {"a": 3.935, "c": 8.664}, "sites": [["Sr", "2c", 0.25, 0.25, 0.3308], ["Cu", "2a", 0.75, 0.25, 0], ["S", "2c", 0.25, 0.25, 0.8396], ["F", "2b", 0.75, 0.25, 0.5]], "relaxed_in": "r²SCAN", "starting_structure": "a calculated one from the Materials Project"}, "ground_state": {"method": "r²SCAN", "program": "dft", "energy_above_hull_meV_per_atom": 0, "magnetic_order": "none"}, "notes_on_the_results": {"notes": ["The bands are r²SCAN's, corrected by a fit to HSE06's own levels at 49 k-points. Near the edges the fit misses a point that is left out of it by about 2 meV, on average.", "The bands have a gap of 2.86 eV, against a gap of 2.02 eV in r²SCAN with spin–orbit coupling.", "Within 0.3 eV of their bottom, the conduction bands have minima at Γ (one valley).", "The sums count the calculated bands' states within 1.2 eV of the band edges, with BoltzTraP2's limit on the Fermi function's argument (fd._FD_XMAX) set to 60. For the second set, our script finds the mean squared velocity at each energy in bins of 0.005 meV, on up to eight randomly shifted k-meshes.", "BoltzTraP2 interpolated the bands from 278 k-points that symmetry leaves distinct, and misses further points near the edges by about 1 meV. The crystal's lattice planes lie up to 8.7 Å apart, so each k-point near a band edge was put on a line of 12 across the zone, at right angles to those planes. As a check, the sums were repeated with lines of half as many, and with a Fourier series that is smoother from one line to the next, each time with other random shifts. That changes the given tables of Seebeck coefficients and conductivities by 1% or less, with a coefficient's size taken as at least 86 μV/K and at most 500.", "A null Seebeck coefficient at one doping is where the Fermi level would lie over 0.5 eV beyond the gap, which wasn't calculated."]}, "run_times": {"this_property": ["r²SCAN+SOC single point with band energies, 5 runs (8 atoms, 64 k-points): from 11 s (bands at 49 k-points) to 41 s (bands at 116 k-points) on 16 vCPUs, summing to 91 s.", "r²SCAN+SOC single point with band energies (8 atoms, 64 k-points, bands at 10 k-points): 21 s on 4 vCPUs (AMD EPYC).", "Gaussian-process model of a hybrid's correction to the bands, 3 runs: 1 s each on 4 vCPUs (Intel Xeon), summing to 3 s.", "HSE06+SOC single point with band energies, 2 runs (8 atoms, 36 k-points, light settings): 49 s (bands at 22 k-points) and 76 s (bands at 17 k-points) on 16 vCPUs (AMD EPYC).", "BoltzTraP2, band interpolation and Boltzmann transport, 3 runs (8 atoms, 8 bands): from 9 s (217 irreducible k-points) to 16 s (278 irreducible k-points) on 4 vCPUs (AMD EPYC), summing to 37 s.", "BoltzTraP2, band interpolation and search for valleys (8 atoms, 8 bands, 168 irreducible k-points): 2 s on 4 vCPUs (AMD EPYC).", "Together these used 62 vCPU-minutes."]}}